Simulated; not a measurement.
{"formula": "MgZn3S4", "space_group": "I-42m", "property": "point defect", "of": {"defect": "interstitial H"}, "method": {"name": "HSE06 supercell at one k-point, with the atoms held where r²SCAN left them after a search in PBEsol, and corrected for its size", "program": "VASP 6.6.1, with our DFT code for the band gap and the permittivities, and pydefect 0.10.1 for the correction", "known_error": "Hydrogen's levels were 0.09 eV from measured ones on average in eight semiconductors, though in wide gaps it came out deep where a shallow state is also seen."}, "notes": ["Charges from +1 to −1 were calculated, in a supercell of 48 atoms whose images lie 10.2 Å apart. There, at one mean-value k-point, away from Γ, VASP relaxed ten defect structures with PBEsol, and then, with r²SCAN, the best at each charge that the defect held. A relaxation stops, often at its first step in the second functional, once it is predicted to gain under 4 meV more in the first or 8 meV in the second, and that gain is counted. One that runs out of steps may have up to 50 meV left. The size correction (after Kumagai and Oba) uses a static permittivity of 7.9 to 8.0 by axis.", "Only its likeliest places were calculated, so a lower one may have been missed. Only the nearest neighbours are listed, so longer bonds may be left out.", "The remaining notes are on the crystal's structure and ground state.", "The gap in r²SCAN is typically 20 to 30% too narrow, by our tests."], "caution": "Some of these results are doubtful; see the notes after them.", "structure": {"cell": {"a": 5.459, "c": 10.907}, "sites": [["Mg", "2a", 0, 0, 0], ["Zn", "2b", 0, 0, 0.5], ["Zn", "4d", 0, 0.5, 0.25], ["S", "8i", 0.2423, 0.2423, 0.3718]], "relaxed_in": "r²SCAN", "starting_structure": "a calculated one from the Alexandria database"}, "values": {"host_band_gap_eV": 3.62, "stable_charges": [1, -1], "transition_levels": [{"charges": "+1/-1", "above_valence_band_eV": 2.3, "below_conduction_band_eV": 1.31}]}, "ground_state": {"method": "r²SCAN", "program": "our DFT code", "energy_above_hull_meV_per_atom": 17, "magnetic_order": "none"}, "notes_on_the_results": {"notes": ["VASP then ran HSE06 on three of the defect's structures and on the perfect cell, with the atoms held. Those are the states that were stable in r²SCAN or might become so, and the hybrid hasn't tested any other charge. The valence-band top is the perfect cell's highest level, moved by r²SCAN's step from its k-point to the true top, and the gap of 3.6 eV is HSE06's by our DFT code.", "As the Fermi level rises through the gap, the defect's charge goes from +1 to −1. (+1/−1) lies 2.30 eV above the valence-band top and 1.31 eV below the conduction-band bottom. It takes more than one electron at once (negative U), and there the charge 0 lies 0.63 eV higher.", "Counting from the valence-band top, the study from r²SCAN's energies, in the same gap, has (+1/−1) at 2.25 eV.", "At a charge of +1, it has 1 S at 1.36 Å, and one Zn atom has moved 0.7 Å away from it. At a charge of −1, it has 2 Zn at 1.77 to 2.15 Å and 1 Mg at 1.93 Å.", "HSE06 often makes so wide a gap too narrow, by a few tenths of an eV or, in the widest, by over 2 eV, so levels may lie further from one edge or both than is given, and one just inside the true gap may be missed."]}, "run_times": {"this_property": ["Our DFT code, r²SCAN single point (8 atoms, 75 k-points): 7 s on 4 vCPUs (AMD EPYC).", "Our DFT code, HSE06 single point (8 atoms, 75 k-points): 20 s on 16 vCPUs (AMD EPYC).", "Our DFT code, r²SCAN single point with band energies (8 atoms, 147 k-points, bands at 4 k-points): 10 s on 4 vCPUs (AMD EPYC).", "Our DFT code, r²SCAN DFPT Γ-point phonons, permittivity and Born charges with their ground state (8 atoms, 5×5×5 k-mesh, further k-points of its own for the field's response): 21 s on 16 vCPUs (AMD EPYC).", "pydefect, finite-size charge corrections, 12 runs: 2 to 3 s each on 4 vCPUs, summing to 28 s.", "Its runs, timed or not, include those on the perfect crystal, and the semilocal search for the defect's structures."]}}